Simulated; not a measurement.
{"step": "CH3OH* → CH3O* + H*", "covered_by": "(EtCp)*, 3 in the cell, or 1.8 a nm²", "abbreviations": {"EtCp": "ethylcyclopentadienyl, C7H9"}, "face": "Ru(10-15)", "about": "Part of a network of reactions for the thermal atomic layer deposition of Ru on itself. The slab was cut from the crystal at rev-vdW-DF2's lattice (a = 2.711, c = 4.276 Å), and is 7.2 Å thick, with its lowest 50% of atoms held. It has narrow (0001) terraces, between steps of both close-packed sorts. In rev-vdW-DF2's tests of this slab with Cl, CO and an adatom, a finer k-mesh than the energies' moved an energy of adsorption by up to 0.01 eV (0.6%), a wider cell (where the site was the same) by 0.01 eV (0.6%), and more held layers by 0.13 eV (7.0%), where the percentages are of those energies' mean size.", "method": "Plane-wave PAW DFT in our DFT code. rev-vdW-DF2 made the structures and vibrations, from starts that learned potentials proposed, and r²SCAN+rVV10, optB88-vdW and RPBE are single points on those structures. optB88-vdW is close kin to rev-vdW-DF2, so their agreement shows little. RPBE has no dispersion, so it binds large fragments too weakly, to the slab and to each other. A star marks what is adsorbed. Energies are electronic, with no zero-point energy unless they say so. PET-MAD ran with D3 dispersion. The slab is Ru100, with its lowest 50 atoms held, in a cell of 1.69 nm² by 25 Å, with a dipole correction. Its k-mesh is 2×2 shifted for structures and 2×2 shifted for energies, which are extrapolated from a Gaussian smearing of 0.2 eV. Each energy had a search for lower electronic states. rev-vdW-DF2's also tested for a magnet, and the other methods have spin only where it found one. In a bond or a structure the slab's atoms are marked (s) and the layer's (l), and z is from the slab's highest atom under the layer alone. Atoms count as bonded within 1.22 times the sum of their covalent radii plus 0.1 Å, and hollows of different stacking aren't told apart. Wavenumbers are with the slab held still, so by the reduced mass the stretch of a bond to one of its atoms is too low, by up to about half where that atom is much the lighter. The layer is held still too, so the stretch of a heavy atom's bond to one of its light atoms can be several times too low. The layer's copies are spectators, and whatever the equation names is added to them. Every structure has that same count, which stay whole on the slab but are arranged anew, and its energy is taken against the layer alone, as its own search arranged it, which needn't be the lowest way. What is added can squeeze the spectators into the rest of a small cell, which can cost more than on a wide face at this coverage. Only a metal atom that is added, bare or in a complex, may bond to spectators, and not if one of its ligands is their like. Any other bond to one counts as another species, and so as another step. Whether such a layer would form, or last at a process's temperature, isn't tested here. Each reactant and product is at its lowest found, in a cell of its own with the whole layer.", "the_layer_alone_in_rev-vdW-DF2": {"copies_by_their_bonds": {"C to 1 Ru (×4)": 2, "C to 1 Ru (×5)": 1}}, "search": "The learned potential PET-MAD began 18 scans and 40 guesses with the bonds half made, tried tops in 64 further arrangements of the spectators, and refined the lowest. DFT tried 3 of its lowest paths, and a lower one may exist. Moves between sites, of the spectators too, are taken to be faster than the step.", "known_errors": ["Against 15 barriers of small molecules on Ru, Rh, Ir and NiAl, derived from measurements (three are those of functionals that match molecular beams, one of them RPBE), the mean absolute error was 0.41 eV (46% of the mean size) in rev-vdW-DF2, 0.50 (55%) in r²SCAN+rVV10, 0.35 (39%) in optB88-vdW and 0.16 (18%) in RPBE. On average rev-vdW-DF2 put the 7 from the gas 0.56 eV (77%) too low, the 5 splittings on the surface 0.29 eV (31%) too low and the 3 recombinations 0.28 eV (22%) too high. In rev-vdW-DF2, 29 differences between them of over 0.2 eV (0.87 on average) were 58% off, and 86% had the right sign. So rev-vdW-DF2 missed our pass mark (0.2 eV and 25%, with differences under 50% off and 85% right in sign). RPBE met it. Trends between faces are barely tested. No measured case had a halogen, a precursor or a large ligand, or was on Mo or a silicide.", "That check is of clean faces. Among spectators only two values were checked, water's binding among O on Ru and CO's barrier to burning among O on Rh (with 0.44 of a layer, against the measured 0.5), and the mean absolute error was 0.18 eV (20% of the mean size) in rev-vdW-DF2, 0.33 (37%) in r²SCAN+rVV10, 0.18 (21%) in optB88-vdW and 0.27 (30%) in RPBE. These are too few for a pass.", "A lower arrangement may exist. A fragment that is no step's reactant has seldom had such a start.", "Of 161 random states and tops on covered faces, a search twice as long from another seed found one lower by over 0.1 eV for 29 (18%), by 1.12 eV at most, and only a higher one for 25. It found one for 1 of the 2 that had none.", "In 14 random cases with no spin in the narrower cells, VASP's r²SCAN+rVV10 gave the saddles' heights over their two ends within 0.008 eV of this program's on average (1.0% of their mean size), and 0.04 eV at worst."], "outcome": "The top is a saddle that was converged on DFT's forces, with a negative curvature along its mode. DFT relaxations from its two sides gave the structures before and after it. Those could stop at 0.05 eV/Å, so either may be a shelf and no true minimum.", "top_above_the_reactants_eV": {"covered": {"rev-vdW-DF2": 0.49, "r²SCAN+rVV10": 0.49, "optB88-vdW": 0.52, "RPBE": 0.42, "range": "0.10 eV, 21% of their mean size (0.03 eV without RPBE)"}, "clean": {"rev-vdW-DF2": 0.4, "r²SCAN+rVV10": 0.45, "optB88-vdW": 0.46, "RPBE": 0.58}}, "top_above_the_free_molecule_eV": {"covered": {"rev-vdW-DF2": -0.28, "r²SCAN+rVV10": -0.41, "optB88-vdW": -0.28, "RPBE": 0.46, "range": "0.87 eV, 243% of their mean size (0.13 eV without RPBE)", "signs": "differ, but only by RPBE's"}, "clean": {"rev-vdW-DF2": -0.62, "r²SCAN+rVV10": -0.74, "optB88-vdW": -0.58, "RPBE": 0.17}}, "top_above_the_products_eV": {"covered": {"rev-vdW-DF2": 1.53, "r²SCAN+rVV10": 1.66, "optB88-vdW": 1.5, "RPBE": 1.38, "range": "0.28 eV, 18% of their mean size (0.16 eV without RPBE)"}, "clean": {"rev-vdW-DF2": 1.23, "r²SCAN+rVV10": 1.34, "optB88-vdW": 1.29, "RPBE": 1.33}}, "reaction_energy_eV": {"covered": {"rev-vdW-DF2": -1.04, "r²SCAN+rVV10": -1.17, "optB88-vdW": -0.98, "RPBE": -0.97, "range": "0.20 eV, 19% of their mean size (0.19 eV without RPBE)", "signs": "agree"}, "clean": {"rev-vdW-DF2": -0.82, "r²SCAN+rVV10": -0.89, "optB88-vdW": -0.83, "RPBE": -0.75}}, "rise_of_the_top_from_the_clean_face_eV": {"rev-vdW-DF2": 0.34, "r²SCAN+rVV10": 0.33, "optB88-vdW": 0.3, "RPBE": 0.29, "range": "0.05 eV, 16% of their mean size (0.04 eV without RPBE)", "signs": "agree"}, "rates": {"about": "By transition-state theory, at kT/h over the highest in free energy of the top and the two sides, with no tunnelling, diffusion or count of equivalent paths. Where two fragments meet, a constant is per site, and is to be multiplied by both coverages. The adsorbate's atoms vibrate harmonically on a rigid slab, with imaginary modes and those under 50 cm⁻¹ raised to that, which understates the entropy of what is loosely bound. They leave out the layer's own vibrations and the entropy of its arrangements.", "°C": [200, 300, 400], "forward": {"rev-vdW-DF2_zero_point_change_to_the_top_eV": -0.2, "rev-vdW-DF2_prefactor_over_the_top_at_300_°C_per_s": "5.7e+12", "log10_rate_constant_per_s": {"rev-vdW-DF2": [9.6, 10.2, 10.6], "r²SCAN+rVV10": [9.6, 10.2, 10.6], "optB88-vdW": [9.3, 10.0, 10.4], "RPBE": [10.4, 10.8, 11.2], "range": [1.1, 0.8, 0.8], "range_without_RPBE": [0.3, 0.2, 0.2]}}, "backward": {"rev-vdW-DF2_zero_point_change_to_the_top_eV": -0.06, "rev-vdW-DF2_prefactor_over_the_top_at_300_°C_per_s": "9.7e+12", "log10_rate_constant_per_s": {"rev-vdW-DF2": [-2.8, 0.0, 2.0], "r²SCAN+rVV10": [-4.2, -1.1, 1.0], "optB88-vdW": [-2.4, 0.4, 2.3], "RPBE": [-1.2, 1.3, 3.1], "range": [3.0, 2.4, 2.1], "range_without_RPBE": [1.8, 1.5, 1.3]}}, "from_the_gas": {"about": "Of an ideal gas that is trapped at every collision, and then either leaves or takes this step, on 15 sites a nm². It assumes a free way to where the path begins, which may be a ready hole in the layer, so the real chance may be orders of magnitude lower.", "collisions_per_site_and_s_at_10_Pa": [14000.0, 13000.0, 12000.0], "log10_chance_per_collision_if_the_way_in_is_free": {"rev-vdW-DF2": [-0.1, -0.3, -0.5], "r²SCAN+rVV10": [0.0, 0.0, -0.1], "optB88-vdW": [-0.1, -0.3, -0.5], "RPBE": [-7.1, -6.4, -5.9], "range": [7.1, 6.4, 5.8], "range_without_RPBE": [0.1, 0.3, 0.4]}}}, "in_rev-vdW-DF2": {"apart": {"CH3OH*": "O to 1 Ru", "CH3O*": "O to 2 Ru", "H*": "H to 3 Ru"}, "along_the_path": {"before": {"eV_against_the_top_on_the_structures_mesh": -0.4, "parting_O5–H6_Å": 0.98, "bonded": "O to 1 Ru"}, "top": {"eV_against_the_top_on_the_structures_mesh": 0.0, "parting_O5–H6_Å": 1.36, "bonded": "O to 1 Ru; H to 2 Ru"}, "after": {"eV_against_the_top_on_the_structures_mesh": -1.38, "parting_O5–H6_Å": 3.06, "bonded": "O to 2 Ru; H to 3 Ru"}}, "at_the_top": {"bonds_to_the_slab_Å": {"O5–Ru(s)": [2.12], "H6–Ru(s)": [1.88, 1.95]}, "own_bonds_Å": {"C1–H2": 1.11, "C1–H3": 1.1, "C1–H4": 1.1, "C1–O5": 1.42}, "bader_charge_e": -0.36, "bader_charges_e": {"C1": 0.49, "H2": -0.0, "H3": -0.0, "H4": -0.0, "O5": -0.98, "H6": 0.13}, "work_function_eV": {"the_layer_alone": 3.8, "with_it": 3.78}, "wavenumbers_cm-1": "1039i 70 98 179 203 228 352 709 989 1019 1124 1134 1400 1415 1424 2842 2913 2946", "to_the_nearest_spectators_Å": ["H6–H(l) 2.66", "O5–H(l) 2.94", "C1–C(l) 3.49"], "structure_Å": "C1 0.00 0.00 2.68; H2 0.98 -0.18 2.20; H3 -0.23 1.08 2.58; H4 0.07 -0.27 3.75; O5 -1.02 -0.78 2.07; H6 -0.45 -1.74 1.29; Ru(s) -1.40 -0.62 0.00; Ru(s) -0.02 -3.01 -0.03; H(l) 1.38 -3.21 2.53; H(l) -3.54 0.41 3.00; C(l) 2.63 2.30 2.73"}}, "notes": ["Some of the clean face's values are from a cell of another width."], "doubts": ["The barrier to getting through the layer from the gas has no estimate here, and may be what limits this step."], "run_times": ["a search for a fragment's layers with the learned potential PET-MAD (260 atoms): 8,901 s on 16 vCPUs (AMD EPYC).", "anneals by molecular dynamics, and relaxations with a learned potential, and not DFT (148 atoms): 145 s on one shared H100.", "relaxations with a learned potential, and not DFT (148 atoms): 2 s on one shared H100.", "rev-vdW-DF2 relaxation of a slab in our DFT code, 4 runs (148 atoms): 426 to 940 s each on 16 vCPUs (AMD EPYC).", "rev-vdW-DF2 single point on a slab in our DFT code, with a search for lower electronic states, 4 runs (148 to 154 atoms): 83 to 1,580 s each on 16 vCPUs (AMD EPYC, Intel Xeon).", "a search for a fragment's poses with the learned potential PET-MAD (106 atoms): 294 s on 16 vCPUs (Intel Xeon).", "a search for a step's saddles with the learned potential PET-MAD, 2 runs (106 to 154 atoms): 1,421 to 2,913 s each on 16 vCPUs (Intel Xeon).", "a search for a fragment's poses among spectators with the learned potential PET-MAD (154 atoms): 1,236 s on 16 vCPUs (Intel Xeon).", "rev-vdW-DF2 search for a saddle and its ends in our DFT code, with the learned potential PET-MAD choosing the steps (154 atoms): 3,458 s on 16 vCPUs (Intel Xeon).", "r²SCAN+rVV10 single point on a slab in our DFT code, with a search for lower electronic states, 2 runs (148 to 154 atoms): 333 to 412 s each on 16 vCPUs (AMD EPYC, Intel Xeon).", "optB88-vdW single point on a slab in our DFT code, with a search for lower electronic states, 2 runs (148 to 154 atoms): 184 to 208 s each on 16 vCPUs (Intel Xeon).", "RPBE single point on a slab in our DFT code, with a search for lower electronic states, 2 runs (148 to 154 atoms): 85 to 281 s each on 16 vCPUs (Intel Xeon).", "rev-vdW-DF2 force constants of an adsorbate by finite differences in our DFT code (154 atoms): 1,419 s on 16 vCPUs (AMD EPYC)."]}